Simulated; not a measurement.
{"formula": "Cu2ZnGeS4", "space_group": "I-4", "property": "barrier to an ion's migration", "of": {"ion": "Cu", "charge": 1, "mechanism": "interstitial", "path": "the easiest that leads in all three directions"}, "method": {"name": "r²SCAN in a supercell, on paths from nudged elastic bands in the learned potential PET-MAD", "program": "The DFT code, with UPET 0.3.1 and ASE 3.30 for the paths", "known_error": "For insulators' own interstitials we have compared only four barriers with measurements, and plain r²SCAN was 0.2 to 0.4 eV too low for F in three fluorites, and 0.06 for Ag in AgBr."}, "notes": ["The barrier is the least energy, above the lowest form of one isolated interstitial, at which the hops that were found join into one network in three directions. The energy to make the interstitial, its binding to other defects, and zero-point motion are left out.", "The supercell has 64 atoms and repeats every 10.6 Å, with the crystal's lattice held. The interstitial is made by adding Cu⁺, against a uniform background charge, so no polaron goes with it.", "The potential's own figures, the hops' lengths, the neighbours at the saddle and the size corrections come from structures that the learned potential PET-MAD relaxed and DFT didn't. The potential was trained on r²SCAN, and has no notion of charge.", "Each energy has its own size correction, for the strain between the defect and its periodic copies, which the potential finds in a cell of 320 atoms.", "The limiting hop is that of DFT's path, and needn't be the one that sets the potential's own barrier.", "An element's sites are numbered in the order in which the structure lists them.", "The search follows a limited number of forms and hops, and can miss a lower path.", "Fixed settings of the search for hops, unless a run says otherwise: BFGS relaxes the defect's forms to 0.015 eV/Å or for 150 steps, whichever comes first. Each hop is first relaxed halfway along, in up to 5 of the roomiest ways past the atoms in between. Only hops that may bear on a barrier, and a few more, get a band, by one of those ways. Another way gets one only if its middle lies below that band's top, so a lower way can be missed. A band starts with 5 to 9 images between its ends, and has springs of 1 eV/Å² and the improved tangent. FIRE moves it to 0.3 eV/Å or for 25 steps, and then, with its top image climbing and looser limits for the others, to 0.04 eV/Å or for 80 steps. A band that passes a resting place is split there. A top image that hasn't settled is then moved on its own, by BFGS. A hop is given up if its ends relax to other places, if over 0.12 eV/Å is left on its top image, or if an atom jumps over 2.2 Å between images. In a larger cell BFGS relaxes each form and saddle to 0.01 eV/Å or for 110 steps, with a saddle kept from moving along its unstable mode, or along its band if none is found. It counts as lost there if its fastest atom's distance to one of its 4 nearest neighbours changes by over 0.3 Å. Any band still running 120 minutes into the search is stopped, and so is any relaxation at 180 minutes.", "Fixed settings of the denser bands in PET-MAD: up to 12 hops that still have no saddle, and may decide the easiest path or the barrier that was asked for, get such bands from two starts, and keep the lower. Those have 7 to 35 images between their ends, whatever number the run has set, and springs of 5 eV/Å². FIRE moves them whole for up to 250 steps, and only then do their top images climb, by BFGS. They are given up 220 minutes into the search, and in this potential the search's other two limits on time are 180 minutes longer than usual.", "Fixed settings of DFT's correction of a hop: it takes up to 10 quasi-Newton steps, which start from the potential's force constants and move no atom over 0.2 Å. They end once the next is predicted to change the energy by under 0.02 eV, or 0.06 after the last that is allowed, and that change is added. A saddle whose first forces reach 0.15 eV/Å (rms) is also tested by a step off it, if any step is left.", "The remaining notes are on the crystal's structure and ground state.", "r²SCAN puts Cu's and Ag's filled d levels too high, so such a compound's gap is typically 0.6 to 1.1 eV too narrow, and can close."], "values": {"barrier_in_all_three_directions_eV": 0.25, "hops_calculated_in_DFT": [{"between": "form A and form C", "atoms_move_by_Å": [1.45, 1.19], "saddle_above_the_lowest_form_eV": 0.09}, {"between": "form A and form D", "atoms_move_by_Å": [2.04, 1.29], "saddle_above_the_lowest_form_eV": 0.22}, {"between": "form B and form C", "atoms_move_by_Å": [2.94, 1.23], "saddle_above_the_lowest_form_eV": 0.24}, {"between": "form B and form D", "atoms_move_by_Å": [1.92, 1.35], "saddle_above_the_lowest_form_eV": 0.25}, {"between": "form C and form D", "atoms_move_in_step": false, "atoms_move_by_Å": [2.77, 1.35, 1.23], "saddle_above_the_lowest_form_eV": 0.26}, {"between": "form A and form D", "atoms_move_by_Å": [2.15, 1.35], "saddle_above_the_lowest_form_eV": 0.26}, {"between": "form A and form C", "atoms_move_by_Å": [2.83, 1.19], "saddle_above_the_lowest_form_eV": 0.27}], "energy_above_the_lowest_form_eV": {"form A": 0.0, "form B": 0.0, "form C": 0.07, "form D": 0.22}, "neighbours_of_the_ion_that_moves_farthest": {"at_the_limiting_saddle": "2 S at 2.15 to 2.23 Å, 1 more S at 2.80 Å and 1 Zn at 2.84 Å", "nearest_other_atom_there": "Cu at 2.35 Å", "nearest_S_there_had_they_not_moved": "1.90 to 2.14 Å"}, "size_correction_in_the_barrier_eV": 0.01, "by_the_learned_potential_alone": {"barrier_in_all_three_directions_eV": 0.3, "energies_along_the_limiting_hop_without_size_correction_eV": [0.08, 0.18, 0.26, 0.26, 0.27, 0.27, 0.25], "limiting_hop_bows_by_Å": 0.3}}, "structure": {"cell": {"a": 5.308, "c": 10.526}, "sites": [["Cu", "2a", 0, 0, 0], ["Cu", "2c", 0, 0.5, 0.25], ["Zn", "2b", 0, 0, 0.5], ["Ge", "2d", 0, 0.5, 0.75], ["S", "8g", 0.2423, 0.2501, 0.8729]], "relaxed_in": "r²SCAN", "starting_structure": "a calculated one from the Materials Cloud three-dimensional crystals database, as copied in the data set Massive Atomic Diversity"}, "ground_state": {"method": "r²SCAN", "program": "dft", "energy_above_hull_meV_per_atom": 0, "magnetic_order": "none"}, "notes_on_the_results": {"notes": ["As the potential relaxes it, without DFT, the interstitial can rest in several forms. Form A is at (0.00, 0.00, 0.25), with 4 S at 2.35 Å, 1 Zn at 2.72 Å, 2 Ge at 2.81 Å and 3 Cu at 2.63 Å. Form B, which is 0.08 eV higher, is at (0.00, 0.50, 0.01), with 4 S at 2.35 Å, 2 Zn at 2.78 Å, 1 Ge at 2.82 Å and 3 Cu at 2.55 to 2.64 Å. Form C, which is 0.13 eV higher, is a pair of Cu atoms 2.40 Å apart, in place of one on a site of Cu2. Form D, which is 0.26 eV higher, is a pair of Cu atoms 2.34 Å apart, in place of one on a site of Cu1.", "For the lowest interstitial, the limiting saddle and 1 of the other forms, DFT's energy is that of a structure which the potential relaxed and DFT didn't, since DFT's forces on it were already small.", "On the potential's interstitial and saddle, r²SCAN found forces of 0.06 eV/Å (rms), for which the change from relaxing, under 0.02 eV, was only estimated.", "Of 19 candidate hops, the potential has a finished band for 18. The search dropped 1 of the 19 beforehand, for lying over about 5 eV halfway or for sliding to another resting place. With no correction for the cell's size, it has the limiting hop's top at 0.27 eV. The lowest hops that this calculation left to the potential are one from form B to form C, in which 2 atoms move together, by 2.70 and 1.19 Å, with its top at 0.31 eV; one from form D to form D, in which 2 atoms move together, by 2.04 and 2.04 Å, at 0.42 eV; one from form A to form D, in which 2 atoms move together, by 3.23 and 1.29 Å, at 0.42 eV.", "The easiest path, which crosses the crystal along a, or along a like direction in a separate row, takes 0.09 eV, by a calculation that rests partly on structures which only the potential relaxed.", "In the supercell the potential has 0.20 eV for the saddle that limits its own easiest path, and on the same structures, with no atom moved, a second potential, PET-OMat, has 0.16 eV."]}, "run_times": {"this_property": ["The learned potential PET-MAD, relaxations and nudged elastic bands for an interstitial's hops, then single points of the smaller cell in PET-OMat (65 atoms, at least 18 paths, minima and saddles relaxed again with 321 atoms): 10 min on 16 vCPUs (Intel Xeon).", "The learned potential PET-MAD, finite-difference Hessian to precondition DFT's steps, 11 runs (65 atoms): 39 to 57 s each on 4 vCPUs, summing to 8.4 min.", "r²SCAN single point, 17 runs (65 atoms, 1 k-point, charged cell): 25 to 33 s each on 4 vCPUs (AMD EPYC), summing to 8.4 min.", "r²SCAN single point, 2 runs (65 atoms, 1 k-point, charged cell): 24 s each on 4 vCPUs (AMD EPYC).", "Together these used 3.9 vCPU-hours."]}}